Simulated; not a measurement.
{"formula": "HfTi2Ru", "space_group": "Immm", "property": "orbital make-up of the electronic states", "method": {"name": "r²SCAN, with Löwdin's projections of the states", "program": "our DFT code", "known_error": "In our tests on 61 crystals, our DFT code and VASP agreed within 0.05 eV on a centre and 1 point on a share nine times in ten, but another choice of orbitals often changes a share by 10 to 60% of itself, and typically moves a centre by 0.1 eV, or by 0.3 for an early metal's d and 0.7 for a metal's p."}, "notes": ["Our DFT code projects the states on free atoms' orbitals, made orthogonal by Löwdin's method, and our own script averages over energy, so counts and shares are approximate.", "A shell's centre is the mean energy of the middle 80% of its filled states, over all its element's atoms, and its marks are the means around their 10% and 90% points. Its count includes its share of the bonds, so a formally empty shell has one too.", "Energies are from the Fermi level, and states are counted down to −12 eV, or −17 for Hf 5d and Ti 3d. A shell may have gaps between its marks, so its centre is a mean and needn't be a level. Weight in a distant band can pull a mark far out, and the centre too.", "Densities of states are of both spins, and are converged to about 5%, except beside narrow peaks and in dips. Those at the Fermi level are averaged over about 0.1 eV, so beside a steep edge they take in its tail.", "The rest of the states lies in shells that aren't named, such as most elements' outer s, or in no orbital, as between the atoms. Most metals' empty p shells aren't projected on, so their neighbours' counts and shares take in part of that weight.", "These states are calculated without spin–orbit coupling, which would split Hf 5d."], "structure": {"cell": {"a": 3.156, "b": 4.598, "c": 9.363}, "sites": [["Hf", "2a", 0, 0, 0], ["Ti", "4j", 0.5, 0, 0.2753], ["Ru", "2c", 0.5, 0.5, 0]], "relaxed_in": "r²SCAN", "starting_structure": "a calculated one from the Alexandria database"}, "values": {"filled_shells": {"Hf 5d": {"electrons_per_atom": 3.1, "centre_eV": -2.19, "lower_mark_eV": -4.0, "upper_mark_eV": -0.5}, "Ti 3d": {"electrons_per_atom": 2.9, "centre_eV": -1.53, "lower_mark_eV": -3.5, "upper_mark_eV": -0.2}, "Ru 4d": {"electrons_per_atom": 7.4, "centre_eV": -2.87, "lower_mark_eV": -4.0, "upper_mark_eV": -1.7}}, "states_at_the_fermi_level_per_eV_per_atom": 1.0, "mean_states_per_eV_per_atom_in_ranges_from_the_fermi_level": {"−1.5 to 0 eV": 0.91, "−0.3 to 0 eV": 0.96, "0 to 0.3 eV": 0.93, "0 to 1.5 eV": 1.05}, "shares_at_the_fermi_level_percent": {"Ti 3d": 64, "Hf 5d": 18, "Ru 4d": 5, "the rest": 13}, "states_at_the_fermi_level_per_eV_per_atom_of_its_element": {"Hf 5d": 0.71, "Ti 3d": 1.28, "Ru 4d": 0.19}}, "ground_state": {"method": "r²SCAN", "program": "our DFT code", "energy_above_hull_meV_per_atom": 6, "magnetic_order": "none"}, "notes_on_the_results": {"notes": ["Within 1.5 eV of the Fermi level the density of states, per eV and atom and averaged over about 0.1 eV, is highest (1.77) at +1.40 eV. Within 1.5 eV of the Fermi level it is lowest (0.60) at +0.80 eV."]}, "run_times": {"this_property": ["Our DFT code, r²SCAN single point with density of states (4 atoms, 12×12×12 k-mesh, 22×22×22 k-mesh for the density of states): 23 s on 16 vCPUs (AMD EPYC)."]}}